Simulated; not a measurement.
{"formula": "C34H32N2S2", "space_group": "P-1", "property": "electric field gradients and quadrupole couplings", "method": {"name": "r²SCAN+rVV10", "program": "dft", "known_error": "In our tests on 74 crystals, 83 quadrupole couplings of various elements lay typically 10% from the measured ones, and within 25% four times in five, though small ones can be far off."}, "notes": ["The gradients are for atoms at rest. Vzz is the tensor's principal value of largest size. A coupling is the size of eQVzz/h, for the isotope's tabulated quadrupole moment Q (Stone, IAEA, INDC(NDS)-0833, 2021). A site's number counts its element's sites in the structure's order.", "Our tests had no ²H, and no ¹⁴N in a molecule. Where water or a CH₃, NH₃ or NH₄ group turns, a measured coupling is an average, and can be far smaller."], "caution": "Some of these results are doubtful; see the notes after them.", "structure": {"cell": {"a": 7.536, "b": 9.48, "c": 9.648, "alpha": 84.47, "beta": 75.62, "gamma": 81.89}, "sites": [["C", "2i", 0.0258, 0.3558, 0.0503], ["C", "2i", 0.0455, 0.6119, 0.0726], ["C", "2i", 0.0633, 0.2212, 0.1227], ["C", "2i", 0.0695, 0.4689, 0.1189], ["C", "2i", 0.0803, 0.1927, 0.7741], ["C", "2i", 0.1317, 0.2296, 0.2407], ["C", "2i", 0.1799, 0.1148, 0.3316], ["C", "2i", 0.2105, 0.2819, 0.6676], ["C", "2i", 0.2216, 0.0107, 0.4063], ["C", "2i", 0.2396, 0.796, 0.0792], ["C", "2i", 0.2511, 0.7513, 0.4538], ["C", "2i", 0.2728, 0.8875, 0.489], ["C", "2i", 0.3048, 0.6307, 0.5336], ["C", "2i", 0.3492, 0.8981, 0.6058], ["C", "2i", 0.3803, 0.6425, 0.6492], ["C", "2i", 0.4023, 0.7766, 0.6845], ["C", "2i", 0.4215, 0.6992, 0.0505], ["H", "2i", 0.0338, 0.1153, 0.718], ["H", "2i", 0.0396, 0.1201, 0.0921], ["H", "2i", 0.153, 0.1307, 0.8507], ["H", "2i", 0.1401, 0.3377, 0.5883], ["H", "2i", 0.1923, 0.7399, 0.3644], ["H", "2i", 0.2178, 0.852, 0.9781], ["H", "2i", 0.2447, 0.8781, 0.1499], ["H", "2i", 0.256, 0.3612, 0.7216], ["H", "2i", 0.2878, 0.5268, 0.5049], ["H", "2i", 0.3333, 0.2167, 0.611], ["H", "2i", 0.3693, 1.0018, 0.6327], ["H", "2i", 0.4235, 0.5478, 0.7107], ["H", "2i", 0.421, 0.6158, 0.9799], ["H", "2i", 0.4473, 0.6476, 0.1511], ["H", "2i", 0.4637, 0.7867, 0.7726], ["H", "2i", 0.4642, 0.2398, 1.0005], ["N", "2i", 0.0854, 0.7169, 0.1535], ["S", "2i", 0.1546, 0.4061, 0.2677]], "relaxed_in": "r²SCAN+rVV10", "starting_structure": "a measured one from the Crystallography Open Database"}, "values": {"sites": {"C1": {"Vzz_1e21_V_per_m2": 1.91, "asymmetry": 0.37}, "C2": {"Vzz_1e21_V_per_m2": -1.65, "asymmetry": 0.09}, "C3": {"Vzz_1e21_V_per_m2": 1.67, "asymmetry": 0.14}, "C4": {"Vzz_1e21_V_per_m2": -2.39, "asymmetry": 0.07}, "C5": {"Vzz_1e21_V_per_m2": 2.5, "asymmetry": 0.26}, "C6": {"Vzz_1e21_V_per_m2": -1.72, "asymmetry": 0.37}, "C7": {"Vzz_1e21_V_per_m2": -1.79, "asymmetry": 0.14}, "C8": {"Vzz_1e21_V_per_m2": 0.62, "asymmetry": 0.14}, "C9": {"Vzz_1e21_V_per_m2": -2.35, "asymmetry": 0.19}, "C10": {"Vzz_1e21_V_per_m2": 2.47, "asymmetry": 0.29}, "C11": {"Vzz_1e21_V_per_m2": 2.88, "asymmetry": 0.26}, "C12": {"Vzz_1e21_V_per_m2": -1.99, "asymmetry": 0.95}, "C13": {"Vzz_1e21_V_per_m2": 3.16, "asymmetry": 0.06}, "C14": {"Vzz_1e21_V_per_m2": 2.73, "asymmetry": 0.26}, "C15": {"Vzz_1e21_V_per_m2": 3.0, "asymmetry": 0.17}, "C16": {"Vzz_1e21_V_per_m2": 3.08, "asymmetry": 0.11}, "C17": {"Vzz_1e21_V_per_m2": 0.57, "asymmetry": 0.13}, "H1": {"Vzz_1e21_V_per_m2": 2.65, "asymmetry": 0.06, "isotope": "2H", "quadrupole_coupling_size_MHz": 0.183, "highest_NQR_line_MHz": 0.14}, "H2": {"Vzz_1e21_V_per_m2": 2.97, "asymmetry": 0.07, "isotope": "2H", "quadrupole_coupling_size_MHz": 0.205, "highest_NQR_line_MHz": 0.158}, "H3": {"Vzz_1e21_V_per_m2": 2.59, "asymmetry": 0.06, "isotope": "2H", "quadrupole_coupling_size_MHz": 0.179, "highest_NQR_line_MHz": 0.137}, "H4": {"Vzz_1e21_V_per_m2": 2.79, "asymmetry": 0.04, "isotope": "2H", "quadrupole_coupling_size_MHz": 0.193, "highest_NQR_line_MHz": 0.147}, "H5": {"Vzz_1e21_V_per_m2": 2.79, "asymmetry": 0.06, "isotope": "2H", "quadrupole_coupling_size_MHz": 0.193, "highest_NQR_line_MHz": 0.148}, "H6": {"Vzz_1e21_V_per_m2": 2.6, "asymmetry": 0.06, "isotope": "2H", "quadrupole_coupling_size_MHz": 0.18, "highest_NQR_line_MHz": 0.138}, "H7": {"Vzz_1e21_V_per_m2": 2.66, "asymmetry": 0.06, "isotope": "2H", "quadrupole_coupling_size_MHz": 0.184, "highest_NQR_line_MHz": 0.14}, "H8": {"Vzz_1e21_V_per_m2": 2.82, "asymmetry": 0.03, "isotope": "2H", "quadrupole_coupling_size_MHz": 0.195, "highest_NQR_line_MHz": 0.148}, "H9": {"Vzz_1e21_V_per_m2": 2.9, "asymmetry": 0.06, "isotope": "2H", "quadrupole_coupling_size_MHz": 0.201, "highest_NQR_line_MHz": 0.153}, "H10": {"Vzz_1e21_V_per_m2": 2.83, "asymmetry": 0.04, "isotope": "2H", "quadrupole_coupling_size_MHz": 0.196, "highest_NQR_line_MHz": 0.149}, "H11": {"Vzz_1e21_V_per_m2": 2.94, "asymmetry": 0.06, "isotope": "2H", "quadrupole_coupling_size_MHz": 0.203, "highest_NQR_line_MHz": 0.156}, "H12": {"Vzz_1e21_V_per_m2": 2.91, "asymmetry": 0.06, "isotope": "2H", "quadrupole_coupling_size_MHz": 0.201, "highest_NQR_line_MHz": 0.154}, "H13": {"Vzz_1e21_V_per_m2": 2.8, "asymmetry": 0.02, "isotope": "2H", "quadrupole_coupling_size_MHz": 0.193, "highest_NQR_line_MHz": 0.146}, "H14": {"Vzz_1e21_V_per_m2": 2.82, "asymmetry": 0.03, "isotope": "2H", "quadrupole_coupling_size_MHz": 0.195, "highest_NQR_line_MHz": 0.147}, "H15": {"Vzz_1e21_V_per_m2": 2.91, "asymmetry": 0.05, "isotope": "2H", "quadrupole_coupling_size_MHz": 0.201, "highest_NQR_line_MHz": 0.154}, "H16": {"Vzz_1e21_V_per_m2": 2.79, "asymmetry": 0.02, "isotope": "2H", "quadrupole_coupling_size_MHz": 0.193, "highest_NQR_line_MHz": 0.145}, "N": {"Vzz_1e21_V_per_m2": -12.3, "asymmetry": 0.06, "Vzz_axis": "at 77° to its shortest bond (to C)", "isotope": "14N", "quadrupole_coupling_size_MHz": 6.1, "highest_NQR_line_MHz": 4.66}, "S": {"Vzz_1e21_V_per_m2": 18.4, "asymmetry": 0.92, "isotope": "33S", "quadrupole_coupling_size_MHz": 30.9, "highest_NQR_line_MHz": 17.5}}}, "ground_state": {"method": "r²SCAN+rVV10", "program": "dft", "energy_above_hull_meV_per_atom": 207, "magnetic_order": "none"}, "notes_on_the_results": {"notes": ["By Löwdin's projections, N's p orbital along the axis of Vzz holds 1.72 electrons, and the two across it 1.13 each on average. These counts move charge from anions to cations, so they compare only between sites with like neighbours, and to about 0.03 electron. In our tests such counts followed large changes of a gradient, but not always those of about 10%.", "Where the asymmetry is near 1, Vzz's sign and axis say little.", "The remaining notes are on the crystal's structure and ground state.", "Its volume ends 8% smaller than in the measured structure from which it began. The calculation leaves out thermal and zero-point expansion.", "In our tests on crystals of molecules, so narrow a gap in r²SCAN+rVV10 was typically 25 to 40% narrower than HSE06's, which may itself be too narrow."]}, "run_times": {"this_property": ["r²SCAN+rVV10 single point with electric field gradients (70 atoms, 60 k-points): 19 s on 16 vCPUs (AMD EPYC).", "r²SCAN+rVV10 single point (70 atoms, 60 k-points): 40 s on 16 vCPUs (Intel Xeon).", "Together these used 16 vCPU-minutes."]}}